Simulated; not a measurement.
{"formula": "K2Au2NpTe4", "space_group": "C2/m", "property": "band gap", "method": {"name": "HSE06, without phonons or spin–orbit coupling", "program": "dft", "known_error": "In our tests HSE06 left no gap in two magnets that are measured to have one of about 1 eV or more."}, "notes": ["The calculation keeps the crystal's symmetry, so it could miss a gap that needs orbitals or charges to order, or atoms to pair.", "The remaining notes are on the crystal's structure and ground state.", "A partly filled 5f shell has several states in r²SCAN, and a calculation can end in one that is up to 0.1 eV per atom above the lowest, with another gap and another ranking of the magnetic orders. In our tests, r²SCAN's volumes for metals with moments on uranium, plutonium or americium ran from 6% too small to 15% too large.", "The ground state's moments on neptunium are the spins alone, without the orbital moments that spin–orbit coupling brings. The real moments on neptunium, and their order, may be quite different, and in many such metals they vanish.", "DFT can miss strong correlation in the 5f bands of neptunium, so the real states at the Fermi level may be quite different.", "r²SCAN+rVV10 can give a metal moments that are too large, or that the real one lacks, and can choose the wrong order."], "caution": "The crystal's structure or ground state is in some doubt; see the notes after the results.", "structure": {"cell": {"a": 16.028, "b": 4.364, "c": 8.482, "beta": 109.85}, "sites": [["K", "4i", 0.1297, 0, 0.5719], ["Au", "4i", 0.3185, 0, 0.0018], ["Np", "2a", 0, 0, 0], ["Te", "4i", 0.2023, 0, 0.2085], ["Te", "4i", 0.485, 0, 0.2483]], "relaxed_in": "r²SCAN+rVV10", "starting_structure": "a calculated one from the Alexandria database"}, "values": {"band_gap_eV": 0.0}, "ground_state": {"method": "r²SCAN+rVV10", "program": "dft", "energy_above_hull_meV_per_atom": 17, "band_gap_eV": 0.0, "band_gap_with_spin_orbit_eV": 0.0, "magnetic_order": "ferromagnetic", "kind_of_order_is_decided_in_this_method": false}, "notes_on_the_results": {"notes": ["Neither spin has a gap at the Fermi level in HSE06.", "The remaining notes are on the crystal's structure and ground state.", "The magnetic order is undecided, since the lowest states are too close to rank with confidence.", "The magnetic order is in doubt, since the runs that ranked the orders may have filled the orbitals differently.", "Spin–orbit coupling takes the ground state's density of states at the Fermi level from 0.29 to 0.19 per eV per atom."]}, "run_times": {"this_property": ["HSE06 single point with band energies (9 atoms, 72 k-points, bands at 8 k-points, spin-polarised): 76 min on 16 vCPUs (Intel Xeon).", "HSE06 single point with band energies (9 atoms, 72 k-points, bands at 8 k-points, spin-polarised): 25 min on 32 vCPUs (Intel Xeon).", "PBEsol+U single point, 3 runs (9 atoms, 12 k-points, spin-polarised): 33 s to 3.3 min each on 4 vCPUs (Intel Xeon), summing to 4.5 min.", "PBEsol+U search for the lowest filling of the orbitals (9 atoms, 12 k-points, spin-polarised, light settings): 70 s on 4 vCPUs (Intel Xeon).", "Together these used 34 vCPU-hours."]}}